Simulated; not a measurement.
{"material": "amorphous Sb₁₁Te₆₉Se₁₁S₉", "nominal_atomic_percent": {"S": 9.0, "Sb": 11.0, "Se": 11.0, "Te": 69.0}, "how_its_cells_were_made": "A learned potential (a NEP) cooled 6 melts of about 100 atoms (starting temperature 1200 K) at 0.7 to 2.1 K/ps, under 0.3 GPa, and another, PET-MAD, annealed them. VASP, in r²SCAN+rVV10 without spin, then relaxed each glass's atoms and volume at 0 K. The melts were cooled under a load, which was chosen to bring six trial glasses near their measured densities. So fast a quench leaves more disorder than a real glass has, and the composition may really crystallise or unmix.", "cell": "Number 4 of 5. One cell's values scatter about the glass's.", "atoms_in_the_cell": {"S": 9, "Sb": 12, "Se": 11, "Te": 70}, "structure": {"method": "A learned potential's quench, last relaxed in r²SCAN+rVV10 by our DFT code.", "cubic_cell_side_angstrom": 15.178, "positions_angstrom": {"S": [[8.58, 11.02, 10.14], [9.77, 0.89, 12.13], [11.24, 12.94, 11.74], [5.56, 1.67, 2.24], [9.5, 9.91, 13.19], [4.61, 14.41, 14.56], [9.46, 14.26, 8.74], [2.57, 14.35, 1.96], [8.86, 3.28, 14.81]], "Sb": [[2.74, 11.82, 2.06], [5.63, 1.56, 14.94], [6.06, 4.91, 10.03], [1.6, 14.94, 4.21], [10.85, 10.59, 11.15], [9.9, 0.96, 14.61], [8.97, 3.95, 12.44], [1.95, 14.12, 14.28], [11.88, 2.5, 4.5], [5.07, 13.41, 5.55], [8.94, 11.9, 7.87], [8.99, 13.76, 11.28]], "Se": [[0.68, 8.44, 1.67], [9.08, 6.58, 12.92], [7.69, 14.98, 0.16], [6.38, 3.77, 12.35], [2.55, 11.63, 14.64], [8.08, 3.43, 9.28], [2.64, 2.34, 14.59], [1.92, 12.39, 5.08], [3.78, 0.54, 5.35], [12.18, 5.07, 4.35], [7.57, 14.13, 5.25]], "Te": [[15.0, 1.12, 6.9], [14.83, 11.22, 4.74], [9.27, 2.32, 3.36], [5.6, 12.09, 2.2], [2.14, 4.24, 6.04], [13.04, 10.4, 13.99], [10.87, 2.49, 7.25], [14.01, 4.38, 13.84], [9.42, 5.69, 3.99], [4.27, 2.43, 9.02], [10.86, 7.24, 10.24], [15.09, 13.53, 7.82], [6.52, 8.65, 0.11], [14.48, 7.38, 7.38], [12.28, 4.23, 10.45], [9.66, 8.5, 4.23], [2.18, 7.78, 8.6], [2.78, 8.27, 13.27], [10.85, 12.0, 4.48], [10.32, 8.73, 1.29], [14.84, 13.63, 10.99], [4.83, 3.55, 6.21], [5.54, 8.22, 12.59], [6.52, 5.93, 3.31], [1.75, 4.84, 8.71], [1.67, 2.4, 2.07], [5.54, 14.24, 12.26], [8.26, 8.65, 7.1], [7.99, 7.26, 10.4], [2.84, 2.25, 11.88], [4.2, 3.61, 2.68], [14.44, 8.02, 13.45], [7.85, 1.5, 5.69], [6.13, 6.06, 6.74], [5.69, 11.41, 12.36], [13.36, 1.6, 10.78], [14.21, 13.08, 13.82], [8.6, 4.5, 6.91], [5.27, 13.38, 8.42], [2.81, 5.07, 11.75], [3.45, 10.94, 10.59], [13.56, 1.58, 13.88], [13.23, 14.11, 2.16], [3.19, 8.67, 2.5], [6.07, 9.7, 3.49], [8.53, 11.94, 14.04], [0.67, 1.82, 9.45], [12.88, 4.38, 7.78], [5.53, 10.14, 6.16], [0.59, 4.9, 2.92], [10.02, 6.21, 0.55], [11.76, 11.04, 7.84], [12.4, 14.29, 5.03], [0.1, 7.71, 4.83], [0.96, 10.67, 8.38], [4.76, 8.6, 9.54], [2.47, 13.93, 11.37], [2.79, 5.76, 14.44], [12.23, 13.88, 8.15], [10.85, 12.96, 0.31], [13.28, 1.7, 1.67], [10.99, 7.87, 7.47], [14.71, 10.75, 2.04], [6.52, 0.68, 8.81], [9.23, 13.18, 2.61], [14.05, 7.69, 10.76], [2.83, 8.46, 5.42], [13.4, 4.92, 1.29], [6.97, 6.01, 0.51], [14.65, 10.58, 10.68]]}}, "density": {"method": "The volume that VASP's r²SCAN+rVV10 gave after the learned potential's quench.", "known_error": "It was about 4% under the measured density in 32 chalcogenide glasses and films.", "g_per_cm3": 5.48}, "thermal_conductivity": {"method": "Calculated by the harmonic theory of Allen and Feldman, in r²SCAN+rVV10 without spin, by our plane-wave PAW DFT code. That relaxed the cell's atoms again at its volume, to 0.003 eV/Å, and found its force constants by perturbation theory, at 300 eV and Γ. They were interpolated to 4×4×4 wavevectors. The long-ranged forces of the Born charges are left out in this cell, where the filled and empty levels at that k-point, which may be a defect's, lie within 0.5 eV, and the levels there are smeared by 0.05 eV. A mode's diffusivity sums its couplings to the others by the heat flux, and we gave that sum's delta function a Gaussian's standard deviation of 0.27 meV, which is four spacings of the lower half of the modes. The modes have Bose–Einstein statistics, and the structure is frozen at every temperature. Anharmonicity, the long free paths of sound waves, any electrons' heat and a film's interfaces are left out.", "known_error": "It usually reads low, and it failed its check on changes. For about 35 chalcogenide glasses and films at room temperature, it gave a median of about 0.75 of the measured value, and 0.6 to 1.15 for eight in ten. Most bulk selenides read about 0.7, as did Ge₂Sb₂Te₅, the best-measured film, while one laboratory's films and two Te-rich glasses mostly read high. It followed the changes among bulk Ge–Ga–Se glasses, but among like tellurides it did worse than assuming none. Other temperatures are unchecked, and many such glasses soften or crystallise below 600 K.", "cautions": ["Some of these results are doubtful; see the notes after them."], "at_300_k_w_per_m_k": 0.161, "along_x_y_and_z_at_300_k_w_per_m_k": [0.134, 0.16, 0.19], "by_temperature_w_per_m_k": {"100 K": 0.152, "150 K": 0.158, "200 K": 0.16, "250 K": 0.161, "300 K": 0.161, "400 K": 0.162, "500 K": 0.162, "600 K": 0.162}, "notes_on_the_results": {"cautions": ["In this cell, some interpolated modes away from Γ are imaginary, and are left out."]}}, "notes_on_the_results": {"remarks": ["1 of the 6 melts showed Bragg peaks at first, and ended amorphous only when cooled again, faster.", "One melt gave no relaxation. The relaxation stalled."]}, "run_times": ["r²SCAN+rVV10 relaxation, perturbation theory and Allen–Feldman sums in our DFT code (102 atoms): 3,178 s on 16 vCPUs (AMD EPYC)."]}